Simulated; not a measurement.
{"fragment": "SiH4", "formula": "SiH4", "face": "C54-TiSi₂(111)", "about": "Part of a network of reactions for the thermal atomic layer deposition of TiSi2 on itself. The slab was cut from the crystal at rev-vdW-DF2's lattice (a = 4.805, b = 8.267, c = 8.541 Å), and is 6.9 Å thick, with its lowest 42% of atoms held and Si outermost. In rev-vdW-DF2 it had the lowest surface energy of 26 endings of 9 low-index faces that aren't polar, each in its smallest cell, at chemical potentials midway between those of the film's equilibria with its two neighbouring solids. In rev-vdW-DF2's tests of this slab with Cl, CO and an adatom, a finer k-mesh than the energies' moved an energy of adsorption by up to 0.01 eV (1.1%), a wider cell (where the site was the same) by 0.006 eV (0.5%), and more held layers by 0.04 eV (3.5%), where the percentages are of those energies' mean size. The film is taken to be this form of the crystal, though it may grow in another, or be amorphous.", "method": "Plane-wave PAW DFT. rev-vdW-DF2 made the structures and vibrations, from starts that learned potentials proposed, and r²SCAN+rVV10, optB88-vdW and RPBE are single points on those structures. optB88-vdW is close kin to rev-vdW-DF2, so their agreement shows little, and RPBE has no dispersion, so it binds large fragments too weakly. A star marks what is adsorbed. Each fragment is alone in its cell on a clean face, where a film that grows is crowded and rough. Energies are electronic, with no zero-point energy unless they say so. The slab is Ti24Si48, with its lowest 30 atoms held, in a cell of 1.36 nm² by 25 Å, with a dipole correction. Its k-mesh is 2×2 shifted for structures and 3×3 for energies, which are extrapolated from a Gaussian smearing of 0.2 eV. Each energy had a search for lower electronic states. rev-vdW-DF2's also tested for a magnet, and the other methods have spin only where it found one. Free molecules and solids were relaxed in rev-vdW-DF2 too, in cells and meshes of their own, and each method has one cutoff for them and the slab. Atoms count as bonded within 1.22 times the sum of their covalent radii plus 0.1 Å, and hollows of different stacking aren't told apart. Wavenumbers are with the slab held still, so by the reduced mass the stretch of a bond to one of its atoms is too low, by up to about half where that atom is much the lighter.", "search": "The learned potential PET-MAD relaxed 32 starts, which were made by bringing the free molecule down onto the face, so a form that lies behind a barrier isn't among them. It then tried 16 changes to the lowest. Another learned potential relaxed 96 more starts. DFT relaxed 6 of the proposed structures.", "known_errors": ["Against 9 binding energies of H, O and small molecules on Ru, Rh and Ir, derived from measurements, the mean absolute error was 0.33 eV (29% of the mean size) in rev-vdW-DF2, 0.49 (43%) in r²SCAN+rVV10, 0.33 (29%) in optB88-vdW and 0.29 (25%) in RPBE. In rev-vdW-DF2, all of them were too strong. RPBE's error is mostly that of NH₃ and two alkanes, which it binds too weakly or not at all. In rev-vdW-DF2, 7 differences between them of over 0.2 eV (0.61 on average) were 25% off, and 100% had the right sign. So rev-vdW-DF2 missed our pass mark (0.2 eV and 25%, with differences under 50% off and 85% right in sign). Trends between faces are barely tested. No measured case had a halogen, a precursor or a large ligand, or was on Mo or a compound.", "A random 75 early fragments were searched again, about three times as hard and from another seed. In rev-vdW-DF2 that found a state over 0.1 eV lower (3% of a mean formation energy) in 6 of them, by at most 0.8 eV. The larger ones among them had had about 50 to 65 starts on PET-MAD, where later ones have 112."], "adsorption_energy_eV": {"reaction": "SiH4(g) → SiH4*", "rev-vdW-DF2": -0.2, "r²SCAN+rVV10": -0.19, "optB88-vdW": -0.25, "RPBE": 0.1, "range": "0.35 eV, 189% of their mean size (0.06 eV without RPBE)", "signs": "differ, but only by RPBE's"}, "desorption": {"about": "Whole, by detailed balance with an ideal gas, assuming that every collision sticks with no barrier, on 15 sites a nm². It may react sooner. The adsorbate's atoms vibrate harmonically on a rigid slab, with imaginary modes and those under 50 cm⁻¹ raised to that, which understates the entropy of what is loosely bound.", "°C": [200, 300, 400], "rev-vdW-DF2_zero_point_change_on_adsorbing_eV": 0.02, "free_energy_of_adsorption_at_10_Pa_eV": {"rev-vdW-DF2": [0.71, 0.89, 1.06], "r²SCAN+rVV10": [0.72, 0.89, 1.06], "optB88-vdW": [0.66, 0.84, 1.01]}, "log10_rate_constant_per_s": {"rev-vdW-DF2": [11.7, 11.9, 12.0], "r²SCAN+rVV10": [11.8, 11.9, 12.0], "optB88-vdW": [11.2, 11.5, 11.6], "range": [0.6, 0.4, 0.4]}, "unbound_at_this_structure_or_too_weakly_bound_for_a_rate_in": ["RPBE"]}, "in_rev-vdW-DF2": {"bonded": "no bond to the slab", "bonds_to_the_slab_Å": "none, and the nearest contact is 3.36 Å", "own_bonds_Å": {"Si1–H2": 1.49, "Si1–H3": 1.49, "Si1–H4": 1.49, "Si1–H5": 1.49}, "bader_charge_e": -0.03, "bader_charges_e": {"Si1": 2.62, "H2": -0.66, "H3": -0.66, "H4": -0.66, "H5": -0.66}, "work_function_eV": {"clean": 4.68, "with_it": 4.66}, "largest_move_of_a_slab_atom_Å": 0.01, "wavenumbers_cm-1": "32 43 63 82 103 123 877 880 882 938 942 2161 2165 2170 2175", "structure_Å": "Si1 0.00 0.00 3.19; H2 -0.34 0.07 4.64; H3 0.24 1.37 2.66; H4 -1.13 -0.62 2.45; H5 1.23 -0.82 3.00"}, "doubts": ["Some of these results are doubtful; see the notes after them."], "notes_on_the_results": {"doubts": ["It has a pose 0.14 eV lower in rev-vdW-DF2 that counts as broken, though its Si–H distance is only 1.97 Å, so its energy depends on where a bond is taken to end.", "In DFT 4 of its 6 starts didn't stay whole, and the lowest of those became SiH3* + H*, so this minimum may be a high and short-lived one, whose energy is no guide to how strongly the face binds it."]}, "run_times": ["a search for a fragment's poses with the learned potential PET-MAD (77 atoms): 201 s on 16 vCPUs (AMD EPYC).", "relaxations with a learned potential, and not DFT (77 atoms): 12 s on one shared H100.", "rev-vdW-DF2 relaxation of a slab, 7 runs (72 to 77 atoms): 25 to 176 s each on 16 vCPUs (AMD EPYC).", "rev-vdW-DF2 single point on a slab, with a search for lower electronic states, 3 runs (72 to 77 atoms): 14 to 272 s each on 16 vCPUs (AMD EPYC).", "r²SCAN+rVV10 single point on a slab, with a search for lower electronic states, 2 runs (72 to 77 atoms): 85 to 165 s each on 16 vCPUs (AMD EPYC, Intel Xeon).", "optB88-vdW single point on a slab, with a search for lower electronic states, 2 runs (72 to 77 atoms): 27 to 45 s each on 16 vCPUs (AMD EPYC).", "RPBE single point on a slab, with a search for lower electronic states, 2 runs (72 to 77 atoms): 19 to 31 s each on 16 vCPUs (AMD EPYC).", "rev-vdW-DF2 force constants of an adsorbate by finite differences in the DFT code (77 atoms): 360 s on 16 vCPUs (AMD EPYC)."]}